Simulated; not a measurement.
{"formula": "Pd5AgP", "space_group": "P4/mmm", "property": "vacancy", "of": {"defect": "Ag vacancy", "ends_as": "Pd on Ag's site beside a vacancy of Pd", "charge": 0}, "method": {"name": "r²SCAN supercell, relaxed in a fixed cell", "program": "dft", "known_error": "In 25 pure metals the vacancy's energy was 0.3 eV from the measured one on average and up to 1.1 eV off; no alloy or metallic compound was checked, and of magnetic compounds only two oxides, whose O vacancies were 0.3 and 0.9 eV too high."}, "notes": ["It is in a supercell of 56 atoms that repeats every 10.5 Å.", "In the compound the chemical potential of Ag is at most its element's, and wherever it is lower, the vacancy costs less by as much."], "values": {"formation_energy_with_its_atom_put_in_its_element_eV": 1.21, "the_same_with_no_atom_moved_eV": 1.62, "element_as": "fcc Ag (space group Fm-3m)", "change_of_net_moment_muB": 0.0}, "structure": {"cell": {"a": 3.931, "c": 6.917}, "sites": [["Pd", "1a", 0, 0, 0], ["Pd", "4i", 0, 0.5, 0.2992], ["Ag", "1c", 0.5, 0.5, 0], ["P", "1b", 0, 0, 0.5]], "relaxed_in": "r²SCAN", "starting_structure": "a calculated one from the Materials Project"}, "ground_state": {"method": "r²SCAN", "program": "dft", "energy_above_hull_meV_per_atom": 6, "magnetic_order": "none"}, "notes_on_the_results": {"notes": ["Relaxing moves the nearest atoms: 12 Pd by 0.02 to 2.74 Å inwards. One Pd atom moves into the empty site and leaves its own, so the defect is an antisite beside a vacancy of Pd. The distances that shorten by 0.4 Å or more, to under 3.6 Å, are 2 Pd–Pd from 3.93 to 2.76 Å, 1 Pd–Pd from 5.56 to 2.80 Å and 4 Pd–Pd from 4.86 to 2.85 Å.", "A learned potential (PET-OMat) gave DFT its first guess, and found no other low minimum by pushing the atoms around this vacancy. The potential also relaxed nearby atoms of other elements into the empty site. Only its lowest result was a further starting structure for DFT, with one Pd moved in from 2.8 Å away. That led to the lowest form. A form with the site still empty could persist behind a barrier, which wasn't calculated. Such a search can miss a still lower form. Also relaxed: the same site from its first guess, 0.34 eV higher (its largest move is Pd's 0.07 Å)."]}, "run_times": {"this_property": ["The learned potential PET-OMat, relaxations of a supercell with a vacancy (55 atoms, 1 defect position): 27 s on 16 vCPUs (AMD EPYC).", "r²SCAN relaxation in a fixed cell (55 atoms, 16 k-points, 3 steps): 17 s on 16 vCPUs (AMD EPYC).", "r²SCAN single point, 3 runs (55 atoms): from 16 s (16 k-points, spin-polarised) to 42 s (192 k-points) on 16 vCPUs (AMD EPYC), summing to 78 s.", "r²SCAN single point, 3 runs: from 6 s (7 atoms, 128 k-points) to 48 s (55 atoms, 16 k-points) on 4 vCPUs (Intel Xeon), summing to 72 s.", "r²SCAN relaxation in a fixed cell, 2 runs (16 k-points, 4 steps): 3.3 min (56 atoms) and 4.2 min (55 atoms) on 4 vCPUs (Intel Xeon).", "r²SCAN single point, 3 runs (55 atoms): from 2.9 min (16 k-points, spin-polarised) to 16 min (192 k-points) on 4 vCPUs (Intel Xeon), summing to 27 min.", "Together these used 2.9 vCPU-hours.", "Its runs, timed or not, include those on the perfect crystal, but not any shared ones behind its element's energy.", "Besides those, the learned potential PET-OMat, relaxations with an atom of another element moved into the empty site: 11 min on 16 vCPUs (AMD EPYC), for 64 vacancies at once."]}}